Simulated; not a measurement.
{"formula": "Li5AlS4", "space_group": "Pmmn", "property": "electric field gradients and quadrupole couplings", "method": {"name": "r²SCAN", "program": "dft", "known_error": "In our tests on 74 crystals, 83 quadrupole couplings of various elements lay typically 10% from the measured ones, and within 25% four times in five, though small ones can be far off."}, "notes": ["The gradients are for atoms at rest. Vzz is the tensor's principal value of largest size. A coupling is the size of eQVzz/h, for the isotope's tabulated quadrupole moment Q (Stone, IAEA, INDC(NDS)-0833, 2021). A site's number counts its element's sites in the structure's order.", "The remaining notes are on the crystal's structure and ground state.", "The gap in r²SCAN is typically 20 to 30% too narrow, by our tests."], "structure": {"origin_choice": 2, "cell": {"a": 7.789, "b": 7.933, "c": 5.795}, "sites": [["Li", "2a", 0.25, 0.25, 0.201], ["Li", "8g", 0.0093, 0.5402, 0.2531], ["Al", "2b", 0.25, 0.75, 0.7692], ["S", "4e", 0.25, 0.5121, 0.9817], ["S", "4f", 0.5064, 0.25, 0.4404]], "relaxed_in": "r²SCAN", "starting_structure": "a guess, made by putting other elements into another crystal's structure, and relaxing or resizing it with learned potentials"}, "values": {"sites": {"Li1": {"Vzz_1e21_V_per_m2": -0.068, "asymmetry": 0.74, "isotope": "7Li", "quadrupole_coupling_size_MHz": 0.066, "highest_NQR_line_MHz": 0.036}, "Li2": {"Vzz_1e21_V_per_m2": 0.079, "asymmetry": 0.7, "isotope": "7Li", "quadrupole_coupling_size_MHz": 0.076, "highest_NQR_line_MHz": 0.041}, "Al": {"Vzz_1e21_V_per_m2": -0.59, "asymmetry": 0.7, "Vzz_axis": "along a", "isotope": "27Al", "quadrupole_coupling_size_MHz": 2.1, "highest_NQR_line_MHz": 0.583}, "S1": {"Vzz_1e21_V_per_m2": 4.85, "asymmetry": 0.23, "isotope": "33S", "quadrupole_coupling_size_MHz": 8.14, "highest_NQR_line_MHz": 4.11}, "S2": {"Vzz_1e21_V_per_m2": 4.24, "asymmetry": 0.36, "isotope": "33S", "quadrupole_coupling_size_MHz": 7.12, "highest_NQR_line_MHz": 3.63}}}, "ground_state": {"method": "r²SCAN", "program": "dft", "energy_above_hull_meV_per_atom": 0, "magnetic_order": "none"}, "notes_on_the_results": {"notes": ["By Löwdin's projections, Al's p orbital along the axis of Vzz holds 0.58 electrons, and the two across it 0.56 each on average. These counts move charge from anions to cations, so they compare only between sites with like neighbours, and to about 0.03 electron. In our tests an imbalance of under 0.2 electron followed the gradient poorly."]}, "run_times": {"this_property": ["r²SCAN single point with electric field gradients (20 atoms, 120 k-points): 18 s on 4 vCPUs (Intel Xeon).", "r²SCAN single point (20 atoms, 120 k-points): 28 s on 4 vCPUs (Intel Xeon).", "Together these used 3.1 vCPU-minutes."]}}